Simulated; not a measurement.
{"formula": "ZnF2", "space_group": "P4_2/mnm", "property": "relaxed structure and ground state", "method": {"name": "r²SCAN", "program": "VASP 6.6.1", "in_general": "The crystal is relaxed with density functional theory in VASP, a plane-wave PAW code, using r²SCAN, a meta-GGA functional, with spin. DFT starts from a learned potential's guess (PET-MAD or PET-OMat) where that lies near the starting structure, and from the starting structure too where the guess goes far. A few collinear magnetic orders are tried wherever a moment survives, and the relaxation keeps the starting symmetry unless such an order lowers it. All this is at 0 K, for perfectly ordered crystals, without zero-point energy, spin–orbit coupling, a Hubbard U or long-range dispersion forces. VASP gives the energies, forces and stresses, and our own optimiser moves the atoms and the cell, with the stress corrected for the finite cutoff."}, "structure": {"cell": {"a": 4.709, "c": 3.13}, "sites": [["Zn", "2a", 0, 0, 0], ["F", "4f", 0.3033, 0.3033, 0]], "relaxed_in": "r²SCAN", "starting_structure": "a measured one from the Crystallography Open Database", "before_relaxation": {"space_group": "P4_2/mnm", "cell": {"a": 4.704, "c": 3.134}, "sites": [["Zn", "2a", 0, 0, 0], ["F", "4f", 0.3035, 0.3035, 0]]}}, "values": {"volume_Å3_per_atom": 11.57, "density_g_per_cm3": 4.95, "formation_energy_eV_per_atom": -2.593, "cohesive_energy_eV_per_atom": 3.64, "band_gap_eV": 4.27, "least_direct_gap_eV": 4.27, "magnetic_order": "none"}, "measured": ["Measured at 293 K: a = 4.704 Å and c = 3.134 Å (O'Toole and Streltsov, Acta Crystallographica B, 2001; COD 2103615). The relaxed volume is 0.1% larger. In the measured cell, the relaxed fractional coordinates put every atom within 0.01 Å of its measured place."], "notes_on_the_results": {"notes": ["Relaxed ZnF₂: space group P4_2/mnm, 6 atoms in the primitive cell, 11.57 Å³ per atom, 4.95 g/cm³", "Neighbours: Zn has 6 F (2 at 2.02 and 4 at 2.04 Å) [ZnF₆ octahedron, angles 80 to 100°]. F has 3 Zn (1 at 2.02 and 2 at 2.04 Å). The shortest Zn–Zn distance is 3.13 Å.", "Formation energy: −2.593 eV per atom, from hcp Zn (space group P6_3/mmc) and F₂ molecules.", "Cohesive energy: 3.64 eV per atom, from free atoms. The elements' own are Zn 1.46, F 0.84.", "Magnetism: no moments survive from a start with parallel spins.", "Band gap (r²SCAN): 4.27 eV, direct, at Γ."]}, "run_times": {"this_calculation": ["VASP, r²SCAN single point, 2 runs (6 atoms): 39 s (72 k-points, spin-polarised, light settings) and 63 s (300 k-points) on 4 vCPUs (AMD EPYC).", "The learned potential PET-OMat, finite-difference Hessian to precondition DFT's relaxation (6 atoms): 12 s on 4 vCPUs (AMD EPYC).", "VASP, r²SCAN relaxation (6 atoms, 72 k-points, 2 steps): 56 s on 4 vCPUs (AMD EPYC).", "VASP, r²SCAN single point with band energies (6 atoms, 128 k-points, bands at 135 k-points): 69 s on 4 vCPUs (AMD EPYC).", "Together these used 16 vCPU-minutes."]}}